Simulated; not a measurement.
{"formula": "Pd8Te2Se", "space_group": "C2/m", "property": "band gap", "method": {"name": "HSE06, without phonons or spin–orbit coupling, but for the values that name the coupling", "program": "dft", "known_error": "In our tests HSE06 closed several narrow gaps, of up to 0.3 eV, and an optical one of 0.75 eV. A zero can also be false where the real crystal has a lower symmetry."}, "notes": ["The calculation keeps the crystal's symmetry, so it could miss a gap that needs orbitals or charges to order, or atoms to pair."], "structure": {"cell": {"a": 14.081, "b": 4.349, "c": 7.008, "beta": 119.01}, "sites": [["Pd", "4i", 0.0732, 0, 0.4161], ["Pd", "4i", 0.1769, 0, 0.9038], ["Pd", "4i", 0.3071, 0, 0.6826], ["Pd", "4i", 0.4572, 0, 0.1456], ["Te", "4i", 0.3284, 0, 0.3321], ["Se", "2a", 0, 0, 0]], "relaxed_in": "r²SCAN", "starting_structure": "a calculated one from the Alexandria database"}, "values": {"band_gap_eV": 0.0, "band_gap_with_spin_orbit_eV": 0.0}, "ground_state": {"method": "r²SCAN", "program": "dft", "energy_above_hull_meV_per_atom": 48, "band_gap_eV": 0.0, "band_gap_with_spin_orbit_eV": 0.0, "magnetic_order": "none"}, "notes_on_the_results": {"notes": ["When HSE06 is made self-consistent with spin–orbit coupling, there is still no gap."]}, "run_times": {"this_property": ["HSE06 single point with band energies (11 atoms, 80 k-points, bands at 8 k-points): 63 s on 16 vCPUs (Intel Xeon).", "HSE06 single point (11 atoms, 80 k-points): 23 s on 16 vCPUs (AMD EPYC).", "r²SCAN+SOC single point with band energies (11 atoms, 144 k-points, with a search for the band edges over many further k-points): 76 s on 16 vCPUs (Intel Xeon).", "HSE06+SOC single point with band energies (11 atoms, 80 k-points, bands at 5 k-points): 6.8 min on 32 vCPUs (Intel Xeon).", "Together these used 4.4 vCPU-hours."]}}